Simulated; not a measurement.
{"material": "amorphous SiO₂/largely crystalline HfO₂ with an oxide layer of 75% Sm and 25% Ti", "family": "dipole layers between amorphous silica and largely crystalline hafnia", "design": {"dopant": "Ti", "codopant": "Sm", "share": 75}, "added_cations_1e14_per_cm2": {"Sm": 5.44, "Ti": 1.81}, "method": "Learned potentials made this structure. NEP89 quenched the two films, and PET-MAD relaxed them, and then, with every mass set to 25 u, melted the middle of the stack at 5000 K, held it at 3200 K for 4.5 ps, cooled it to 1400 K in 9 ps and then to 100 K, and relaxed it. r²SCAN in our DFT code at 500 eV (PAW, Γ point, dipole correction) then relaxed it for up to 12 steps, towards 0.12 eV/Å. Atoms tagged 0 stayed where the potentials put them, and those tagged 2 moved as one body. The undoped stacks' and crystalline oxides' values were calculated beforehand in our DFT code, with the same PAW files. A threshold shift is the vacuum step of a blank, which is the same stack with a layer of HfO₂, less this stack's. The learned potential is poor for open 4f shells, so it melted Y in place of Sm, and only the DFT relaxation tells the two apart. There Sm is trivalent, with its 4f electrons held in the core, so their levels are left out of the gap.", "check_against_measurements": "This method missed its check: for six elements, differences between mean shifts were 0.32 V off, where 0.25 was allowed and predicting no change gives 0.44. That supports a large change's direction, and not its size. The other quantities are unchecked. No measured shift was compared for Sm. Measured with Ti alone, in other stacks: about +0.25 V for 1 nm of its oxide (Maeng et al., Applied Physics Letters 96, 082905, 2010).", "limits": "There is no silicon channel, gate metal or fixed charge, and the layer was put at the interface by hand. The potentials have no explicit long-range electrostatics. PET-MAD's energies favour large dipoles more than r²SCAN's do, so it probably exaggerates differences between layers. The slab's free faces can set its gap. The melt's height is fixed by an assumed volume for each oxide, which the added thickness mostly repeats.", "note": "This is one small glass. Its step scatters from glass to glass by 0.6 to 1.2 V, depending on the layer, so only the mean of many is a prediction. A state's shares are as our DFT code divides it among the atoms, and another division would give other shares.", "caution": "Some of these results are doubtful; see the notes after them.", "zero_of_the_shifts": "The blank only adds HfO₂ to HfO₂, which should shift nothing, yet its vacuum step lies 0.26 ± 0.05 V from that of the stack with no layer, for an unknown cause. So the zero of these shifts is unsure by about that much, and those from the blank were mostly more negative than the measured ones.", "threshold_shift_of_all_cells_V": {"mean": -0.375, "standard_error": 0.073, "cells": 128, "mean_from_the_stack_with_no_layer": -0.11}, "r2SCAN": {"vacuum_step_hafnia_less_silica_eV": -0.776, "slab_gap_eV": 3.001, "highest_filled_state_shares": {"O": 0.96, "Si": 0.0, "Hf": 0.04, "Sm": 0.0, "Ti": 0.0}, "lowest_empty_state_shares": {"O": 0.19, "Si": 0.02, "Hf": 0.01, "Sm": 0.01, "Ti": 0.78}, "threshold_shift_V": -0.326, "largest_force_left_eV_per_angstrom": 0.152, "dopants": {"Sm": {"effective_coordination_number": 5.43, "oxygen_bond_angstrom": 2.325, "share_of_its_oxygens_on_Si": 0.48, "share_of_its_oxygens_on_Hf": 0.56}, "Ti": {"effective_coordination_number": 4.8, "oxygen_bond_angstrom": 1.913, "share_of_its_oxygens_on_Si": 0.36, "share_of_its_oxygens_on_Hf": 0.64}}, "Si_O_Si_bridges": 42, "oxygens_on_one_Si": 13, "O_O_bonds": 0}, "structure_from_the_learned_potentials": {"cell_angstrom": [10.5, 10.5, 29.0], "elements": "O Si O Si O O Si Si O Si O Si O O O O Si O O O O Si Si O O O Si O O O O O Si O O O O Si O O O O Si O O Si Si Si O O O Si O O Si O O O O O O Si Si O O O O O Si Si Si Si O O O O O Hf O Hf O Hf O O O O Hf O O O Hf O O O Hf Hf O O O O O Hf O O O Hf O O O O O Hf Hf Hf Hf Hf Hf O O Hf O O O O Hf Hf O Hf O O Hf O Hf O O O O Hf Hf Hf O O O O O O O Sm O Sm O O Ti Ti O Sm O O O Sm O O Sm Sm O", "tags": "110001111000001110101000011001101010100010010100000011001001111111111100121211121111221212211211111221221222122112122122212212122222111122121211111111111111111111111", "positions_angstrom": [[1.364, 8.884, 13.529], [7.179, 2.196, 11.117], [5.775, 4.204, 5.457], [0.482, 7.724, 6.1], [7.397, 4.171, 7.467], [2.665, 3.45, 9.825], [5.63, 9.904, 10.998], [3.996, 4.832, 15.343], [6.844, 3.474, 12.103], [7.151, 4.893, 6.02], [1.87, 5.605, 8.336], [2.647, 4.184, 8.346], [4.549, 8.046, 6.358], [10.038, 4.964, 7.332], [7.133, 2.635, 9.574], [6.489, 5.473, 10.552], [6.285, 6.868, 9.777], [0.224, 9.252, 5.556], [7.724, 7.569, 9.444], [6.677, 8.81, 7.471], [2.227, 0.772, 9.75], [1.114, 0.074, 6.008], [10.056, 5.0, 5.7], [2.691, 8.866, 8.261], [0.391, 0.531, 7.377], [0.944, 5.142, 12.238], [2.312, 2.102, 10.686], [0.072, 7.45, 7.676], [1.223, 1.496, 5.227], [10.295, 5.852, 9.857], [6.98, 1.272, 14.331], [8.544, 4.627, 5.196], [2.782, 9.714, 9.681], [0.797, 4.043, 5.22], [3.197, 2.131, 12.049], [3.434, 2.932, 5.512], [6.94, 10.007, 9.978], [5.918, 7.465, 6.989], [4.088, 4.281, 7.61], [10.306, 6.548, 5.218], [3.791, 6.364, 17.835], [8.363, 1.619, 7.562], [0.286, 5.98, 8.356], [10.395, 10.227, 11.804], [2.669, 10.062, 6.062], [7.265, 5.056, 11.914], [9.507, 0.617, 8.184], [7.537, 9.067, 8.817], [5.611, 6.534, 8.282], [2.092, 7.518, 6.048], [8.942, 9.605, 8.289], [4.738, 3.371, 6.414], [5.947, 1.181, 11.389], [9.897, 1.196, 9.607], [7.131, 2.637, 7.951], [1.788, 3.089, 7.474], [8.626, 1.712, 11.724], [5.706, 2.26, 7.184], [6.842, 6.506, 6.052], [8.855, 5.263, 11.853], [4.32, 9.972, 10.058], [10.057, 1.176, 11.182], [3.498, 10.24, 16.274], [5.614, 7.918, 10.869], [4.707, 0.463, 15.448], [1.954, 8.897, 10.83], [5.342, 9.745, 12.61], [10.366, 7.549, 11.828], [0.792, 8.87, 11.985], [10.293, 5.944, 11.477], [1.808, 2.898, 5.836], [3.081, 8.616, 6.696], [3.843, 10.12, 17.858], [1.879, 8.936, 23.8], [2.414, 2.1, 18.335], [5.379, 8.934, 23.796], [5.245, 5.312, 20.111], [9.487, 4.137, 18.767], [10.378, 6.019, 18.137], [3.63, 2.536, 23.362], [6.815, 6.382, 17.446], [6.238, 3.089, 17.462], [7.461, 4.09, 18.673], [2.415, 5.431, 15.106], [3.632, 4.006, 21.971], [7.131, 4.004, 21.98], [5.288, 7.59, 17.059], [1.888, 6.493, 23.744], [2.023, 0.371, 16.058], [0.129, 4.009, 21.983], [7.129, 2.532, 23.366], [10.427, 9.125, 18.553], [5.392, 10.424, 20.142], [8.879, 6.492, 23.751], [3.27, 3.999, 18.518], [3.699, 0.862, 19.468], [0.933, 7.506, 15.887], [8.23, 7.836, 19.612], [2.405, 5.086, 19.945], [1.883, 3.684, 23.792], [7.133, 1.279, 21.78], [6.871, 10.249, 15.693], [3.638, 6.534, 21.786], [0.122, 1.283, 21.785], [1.82, 7.736, 19.843], [5.382, 5.123, 22.268], [0.127, 9.254, 21.986], [7.132, 6.532, 21.789], [7.122, 3.804, 15.782], [3.628, 9.254, 21.979], [8.877, 3.683, 23.8], [6.995, 6.122, 19.533], [0.548, 5.546, 16.238], [3.631, 7.785, 23.373], [3.559, 6.866, 19.766], [0.129, 7.787, 23.38], [8.879, 5.124, 22.276], [1.894, 0.147, 20.138], [5.38, 1.24, 23.732], [7.129, 7.784, 23.376], [3.628, 1.279, 21.78], [8.717, 10.486, 20.1], [7.131, 9.251, 21.982], [5.381, 6.49, 23.746], [10.378, 7.398, 19.64], [0.128, 2.536, 23.37], [4.791, 2.587, 18.934], [5.38, 10.368, 22.263], [0.131, 6.535, 21.794], [8.877, 8.935, 23.804], [1.878, 10.371, 22.269], [5.377, 3.682, 23.793], [7.033, 9.442, 19.46], [4.989, 6.128, 15.332], [5.516, 7.784, 19.298], [8.941, 5.5, 20.188], [1.878, 1.244, 23.737], [8.878, 10.372, 22.27], [0.026, 0.666, 19.519], [1.882, 5.125, 22.27], [10.432, 1.083, 17.456], [8.875, 1.241, 23.743], [1.736, 4.122, 17.224], [9.87, 3.568, 16.877], [3.551, 8.639, 15.724], [0.799, 2.232, 11.455], [6.55, 9.336, 17.536], [7.452, 5.878, 15.308], [9.526, 5.539, 15.062], [8.684, 2.223, 15.442], [4.416, 3.991, 16.728], [8.851, 10.305, 15.548], [1.129, 2.328, 16.793], [2.344, 7.676, 14.55], [10.278, 2.632, 19.57], [1.915, 3.624, 13.32], [0.822, 2.611, 14.991], [3.314, 7.096, 13.233], [7.192, 1.442, 17.048], [0.166, 9.568, 16.442], [4.056, 3.691, 14.172], [6.406, 8.268, 15.199], [5.049, 1.616, 13.44], [5.349, 7.642, 13.224], [6.747, 5.921, 13.168]]}, "structure_after_r2SCAN": {"cell_angstrom": [10.5, 10.5, 29.0], "elements": "O Si O Si O O Si Si O Si O Si O O O O Si O O O O Si Si O O O Si O O O O O Si O O O O Si O O O O Si O O Si Si Si O O O Si O O Si O O O O O O Si Si O O O O O Si Si Si Si O O O O O Hf O Hf O Hf O O O O Hf O O O Hf O O O Hf Hf O O O O O Hf O O O Hf O O O O O Hf Hf Hf Hf Hf Hf O O Hf O O O O Hf Hf O Hf O O Hf O Hf O O O O Hf Hf Hf O O O O O O O Sm O Sm O O Ti Ti O Sm O O O Sm O O Sm Sm O", "tags": "110001111000001110101000011001101010100010010100000011001001111111111100121211121111221212211211111221221222122112122122212212122222111122121211111111111111111111111", "positions_angstrom": [[1.183, 8.744, 13.496], [7.149, 2.202, 11.108], [5.775, 4.204, 5.457], [0.482, 7.724, 6.1], [7.397, 4.171, 7.467], [2.66, 3.467, 9.818], [5.569, 9.923, 10.933], [3.812, 4.72, 15.303], [6.792, 3.478, 12.083], [7.151, 4.893, 6.02], [1.87, 5.605, 8.336], [2.647, 4.184, 8.346], [4.549, 8.046, 6.358], [10.038, 4.964, 7.332], [7.145, 2.654, 9.569], [6.354, 5.461, 10.488], [6.243, 6.89, 9.762], [0.224, 9.252, 5.556], [7.701, 7.57, 9.461], [6.677, 8.81, 7.471], [2.142, 0.777, 9.638], [1.114, 0.074, 6.008], [10.056, 5.0, 5.7], [2.691, 8.866, 8.261], [0.391, 0.531, 7.377], [0.738, 5.324, 12.307], [2.264, 2.081, 10.589], [0.072, 7.45, 7.676], [1.223, 1.496, 5.227], [10.254, 5.811, 9.83], [6.91, 1.036, 14.125], [8.544, 4.627, 5.196], [2.74, 9.736, 9.653], [0.797, 4.043, 5.22], [3.13, 2.034, 11.936], [3.434, 2.932, 5.512], [6.916, 10.009, 9.954], [5.918, 7.465, 6.989], [4.088, 4.281, 7.61], [10.306, 6.548, 5.218], [3.379, 6.449, 17.563], [8.363, 1.619, 7.562], [0.286, 5.98, 8.356], [10.386, 10.318, 11.86], [2.669, 10.062, 6.062], [7.124, 5.07, 11.85], [9.507, 0.617, 8.184], [7.537, 9.067, 8.817], [5.611, 6.534, 8.282], [2.092, 7.518, 6.048], [8.942, 9.605, 8.289], [4.738, 3.371, 6.414], [5.936, 1.171, 11.326], [9.836, 1.176, 9.617], [7.131, 2.637, 7.951], [1.788, 3.089, 7.474], [8.613, 1.784, 11.755], [5.706, 2.26, 7.184], [6.842, 6.506, 6.052], [8.69, 5.381, 11.773], [4.279, 10.046, 9.966], [10.02, 1.223, 11.179], [3.322, 10.083, 16.038], [5.532, 7.96, 10.786], [4.61, 0.345, 15.409], [1.906, 8.957, 10.83], [5.141, 9.763, 12.507], [10.173, 7.675, 11.635], [0.695, 8.895, 11.944], [10.134, 6.044, 11.428], [1.808, 2.898, 5.836], [3.081, 8.616, 6.696], [3.502, 9.765, 17.627], [1.472, 8.578, 23.553], [2.067, 1.883, 18.34], [4.972, 8.576, 23.549], [4.777, 4.943, 19.76], [9.092, 3.776, 18.602], [10.037, 5.666, 17.88], [3.223, 2.178, 23.115], [6.468, 6.243, 17.309], [5.962, 2.753, 17.215], [7.096, 3.862, 18.37], [2.235, 5.252, 15.029], [3.225, 3.648, 21.724], [6.724, 3.647, 21.734], [4.982, 7.516, 16.926], [1.481, 6.135, 23.498], [1.933, 0.369, 15.782], [-0.278, 3.651, 21.737], [6.721, 2.174, 23.12], [10.047, 8.776, 18.289], [4.987, 10.078, 19.937], [8.471, 6.134, 23.505], [3.061, 3.67, 18.448], [3.332, 0.51, 19.273], [0.526, 7.068, 15.546], [7.879, 7.494, 19.413], [2.009, 4.82, 19.694], [1.476, 3.327, 23.545], [6.726, 0.922, 21.534], [6.828, 10.11, 15.568], [3.23, 6.176, 21.539], [-0.286, 0.925, 21.539], [1.397, 7.455, 19.681], [4.975, 4.765, 22.022], [-0.28, 8.896, 21.74], [6.725, 6.174, 21.543], [6.715, 3.618, 15.528], [3.22, 8.896, 21.733], [8.47, 3.325, 23.553], [6.599, 5.819, 19.32], [0.292, 5.1, 16.053], [3.223, 7.427, 23.126], [3.129, 6.628, 19.525], [-0.278, 7.43, 23.133], [8.472, 4.766, 22.029], [1.526, -0.22, 19.898], [4.973, 0.882, 23.485], [6.722, 7.426, 23.129], [3.221, 0.921, 21.534], [8.355, 10.108, 19.895], [6.724, 8.894, 21.735], [4.973, 6.132, 23.499], [9.976, 7.055, 19.38], [-0.28, 2.178, 23.123], [4.533, 2.158, 18.638], [4.973, 10.01, 22.016], [-0.276, 6.177, 21.548], [8.47, 8.577, 23.557], [1.47, 10.013, 22.022], [4.969, 3.324, 23.546], [6.676, 9.115, 19.334], [4.744, 6.047, 15.218], [5.188, 7.5, 19.188], [8.556, 5.166, 19.962], [1.47, 0.886, 23.49], [8.47, 10.014, 22.023], [-0.349, 0.283, 19.287], [1.475, 4.767, 22.023], [10.369, 0.755, 17.308], [8.468, 0.883, 23.496], [1.624, 3.829, 17.017], [9.756, 3.19, 16.814], [3.286, 8.524, 15.376], [0.749, 2.302, 11.34], [6.27, 9.204, 17.414], [7.252, 5.768, 15.225], [9.248, 4.8, 14.862], [8.549, 2.34, 14.998], [4.21, 3.916, 16.694], [8.751, 10.0, 15.308], [0.963, 2.063, 16.614], [2.078, 7.338, 14.395], [9.586, 2.18, 19.41], [1.787, 3.622, 13.18], [0.626, 2.548, 14.799], [3.007, 6.806, 13.037], [7.158, 1.282, 16.815], [0.086, 9.291, 16.134], [3.934, 3.609, 14.122], [6.217, 8.149, 15.102], [4.911, 1.57, 13.402], [5.048, 7.622, 13.169], [6.533, 5.908, 13.076]]}, "notes_on_the_results": {"known_limit": "Where our DFT code holds a lanthanide's 4f shell in the core, it uses pslibrary's PAW files with an added f projector. That projector was set by agreement with VASP, so a repeat in VASP isn't wholly independent. "}, "run_times": ["melt and quench of 2 cells with the learned potential PET-MAD, 64 runs (165 atoms): 2,816 to 5,030 s each on 4 vCPUs (AMD EPYC, Intel Xeon).", "r²SCAN relaxation in our DFT code, 128 runs (165 atoms): 167 to 1,316 s each on 16 vCPUs (AMD EPYC, Intel Xeon).", "HSE06 single point in our DFT code, 4 runs (165 atoms): 504 to 948 s each on 16 vCPUs (AMD EPYC, Intel Xeon)."]}